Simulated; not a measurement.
{"formula": "Zr2Co3Zn", "space_group": "R-3m", "property": "plasma frequency and Fermi velocity", "method": {"name": "r²SCAN", "program": "The DFT code and BoltzTraP2 26.3.1", "known_error": "In our tests on 28 metals, its plasma frequencies missed the measured ones by 13% in the median and were mostly too high, most of all in the magnets Fe and FeSn, at 1.7 and 2.6 times the measured."}, "notes": ["BoltzTraP2 interpolated the bands from 670 irreducible k-points. The sums over the Fermi surface are at 300 K, without spin–orbit coupling. The plasma frequency is Drude's, unscreened. All electrons are taken to have one mean free path λ, which isn't calculated. Correlations that make electrons heavier are left out.", "These are the figures of the magnetic order that is given, and can change much with that order.", "The remaining notes are on the crystal's structure and ground state.", "r²SCAN puts the magnetic metals Cr, Fe and Co too low in energy beside many of their compounds, so one that has been made can seem unstable, most of all where that element is among its competing phases.", "r²SCAN can give a metal moments that are too large, or that the real one lacks, and can choose the wrong order."], "values": {"plasma_frequency_eV": 3.47, "rms_fermi_velocity_1e5_m_per_s": 2.59, "resistivity_times_mean_free_path_1e-16_ohm_m2": 12.1, "lowest_plasma_frequency_eV": 3.38, "highest_plasma_frequency_eV": 3.65, "resistivity_times_mean_free_path_along_best_axis_1e-16_ohm_m2": 11.1, "resistivity_times_mean_free_path_along_worst_axis_1e-16_ohm_m2": 12.6, "spin_polarisation_of_current_percent": 27}, "structure": {"cell": {"a": 4.916, "c": 12.667}, "sites": [["Zr", "6c", 0, 0, 0.3832], ["Co", "9d", 0.5, 0, 0.5], ["Zn", "3a", 0, 0, 0]], "relaxed_in": "r²SCAN", "starting_structure": "a calculated one from the Alexandria database"}, "ground_state": {"method": "r²SCAN", "program": "dft", "energy_above_hull_meV_per_atom": 62, "magnetic_order": "ferromagnetic"}, "notes_on_the_results": {"notes": ["The plasma frequency is 3.38 eV in the ab plane and 3.65 along c, with a root mean square of 3.47.", "The resistivity times λ is 12.6 × 10⁻¹⁶ Ω m² in the ab plane and 11.1 along c, with a harmonic mean of 12.1.", "The mean plasma frequency is 2.77 eV for the majority spin and 2.10 eV for the minority spin, which add in squares. In these sums the two spins have 0.39 and 0.62 states per eV and atom, with root-mean-square velocities of 3.32 and 2.00 × 10⁵ m/s. With one relaxation time, the current's spin polarisation is 27%, in favour of the majority spin."]}, "run_times": {"this_property": ["r²SCAN single point with band energies, 5 runs (6 atoms, 1,024 k-points, spin-polarised): from 10 s (bands at 264 k-points) to 24 s (bands at 670 k-points) on 16 vCPUs, summing to 70 s.", "BoltzTraP2, band interpolation and Boltzmann transport, 3 runs (6 atoms, 10 bands): from 8 s (264 irreducible k-points) to 10 s (670 irreducible k-points) on 4 vCPUs (AMD EPYC), summing to 27 s.", "Together these used 20 vCPU-minutes."]}}